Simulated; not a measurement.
{"formula": "SrSc4S6", "space_group": "Cmcm", "property": "relaxed structure and formation energy", "method": {"name": "r²SCAN", "program": "dft", "known_error": "On compounds other than oxides and halides in our tests, it missed measured formation enthalpies by 0.06 eV per atom and volumes by 1.6% on average. Its competing phases and elements may have used any of our builds. Put on one zero, their energies agreed within 0.13 meV per atom in nine of ten, but about one magnetic run in fifty ended in another state."}, "notes": ["A learned potential took the relaxation's first steps, and DFT finished it. No distortion of lower symmetry was looked for, except any that an order of spins or orbitals brings, so the crystal may be unstable against one.", "The hull is built from a list of measured and predicted phases of these elements, in the same method. Most of those were relaxed by a learned potential and then loosely by DFT, which in a few left the potential's cell as it was.", "In our tests the cohesive energies of 22 transition metals missed by 0.4 eV per atom on average, and a compound carries its elements' errors in proportion.", "The states at the Fermi level are averaged over about 0.1 eV.", "A label such as Sc1 counts that element's sites, in the structure's order.", "The formation energy is relative to fcc Sr (ferromagnetic in r²SCAN, unlike the real metal; the moments lower that metal by about 8 meV per Sr atom), hcp Sc (ferromagnetic in r²SCAN, unlike the real metal; the moments lower that metal by about 40 meV per Sc atom) and orthorhombic S₈.", "Our list of phases has no other structure of this formula, so none was compared."], "structure": {"cell": {"a": 3.758, "b": 12.26, "c": 19.324}, "sites": [["Sr", "4c", 0, 0.1578, 0.25], ["Sc", "8f", 0, 0.0948, 0.6272], ["Sc", "8f", 0, 0.3631, 0.5398], ["S", "4a", 0, 0, 0], ["S", "4c", 0, 0.8378, 0.25], ["S", "8f", 0, 0.2707, 0.0833], ["S", "8f", 0, 0.4595, 0.6559]], "relaxed_in": "r²SCAN", "before_relaxation": {"source": "a calculated one from the Alexandria database", "space_group": "Cmcm", "cell": {"a": 3.764, "b": 12.284, "c": 19.363}, "sites": [["Sr", "4c", 0, 0.1575, 0.25], ["Sc", "8f", 0, 0.095, 0.6268], ["Sc", "8f", 0, 0.3625, 0.5397], ["S", "4a", 0, 0, 0], ["S", "4c", 0, 0.8379, 0.25], ["S", "8f", 0, 0.2701, 0.0837], ["S", "8f", 0, 0.4595, 0.6559]]}}, "values": {"formation_energy_eV_per_atom": -2.228, "energy_above_hull_meV_per_atom": 36, "cohesive_energy_eV_per_atom": 5.47, "band_gap_eV": 0.0, "states_at_fermi_level_per_eV_per_atom": 0.4, "unenhanced_sommerfeld_coefficient_mJ_per_K2_per_mol_of_atoms": 0.94, "density_g_per_cm3": 3.43, "volume_Å3_per_atom": 20.23, "magnetic_order": "none", "dimensions_of_bonding": 3, "is_polar": false, "nearest_neighbours_Å": {"Sc–S": 2.51, "Sr–S": 2.9}, "neighbours": {"Sr": "8 S (2 at 2.90, 4 at 2.98 and 2 at 3.51 Å) [1 more S at 3.92 Å]", "Sc1 and Sc2": "6 S at 2.51 to 2.72 Å [ScS₆ octahedron, angles 85 to 96°]", "S1": "6 Sc (4 at 2.63 and 2 at 2.72 Å)", "S2": "2 Sc at 2.51 Å (142° apart) and 2 Sr at 2.90 Å", "S3": "5 Sc (2 at 2.63 and 3 at 2.64 Å) and 1 Sr at 3.51 Å", "S4": "3 Sc (1 at 2.53 and 2 at 2.57 Å) and 2 Sr at 2.98 Å"}, "shortest_distances_of_other_pairs_Å": {"Sc–Sc": 3.69, "Sr–Sr": 3.76, "Sr–Sc": 3.9}, "lowest_mixture_of_other_formulas": [{"formula": "Sc5S6", "space_group": "C2/m", "share_of_atoms": 0.667, "formation_energy_eV_per_atom": -2.213, "structure_is_from": "Alexandria"}, {"formula": "SrSc2S4", "space_group": "Pnma", "share_of_atoms": 0.212, "formation_energy_eV_per_atom": -2.312, "structure_is_from": "the Materials Project"}, {"formula": "SrS", "space_group": "Fm-3m", "share_of_atoms": 0.121, "formation_energy_eV_per_atom": -2.464, "structure_is_from": "the Materials Project"}], "energy_above_that_mixture_meV_per_atom": 36}, "notes_on_the_results": {"notes": ["Through its 8 S, Sr shares faces with 2 Sr, edges with 10 Sc, and corners with 6 Sc. Through its 6 S, Sc1 shares edges with 3 Sr and 7 Sc, and corners with 2 Sr and 4 Sc (Sc–S–Sc 142 to 180°). Through its 6 S, Sc2 shares edges with 2 Sr and 10 Sc, and corners with 1 Sr and 4 Sc (Sc–S–Sc 180°).", "No lower state came from starting with parallel or opposed spins."]}, "run_times": {"relaxation_and_ground_state": ["The learned potential PET-MAD, first guess at the structure, which DFT may not use (22 atoms): 12 s on 4 vCPUs (AMD EPYC).", "r²SCAN single point, 2 runs (22 atoms): 23 s (80 k-points, light settings) and 38 s (24 k-points, spin-polarised) on 4 vCPUs (AMD EPYC).", "r²SCAN single point, 10 runs: from 12 s (22 atoms, 96 k-points, light settings) to 29 s (44 atoms, 48 k-points, spin-polarised, light settings) on 16 vCPUs, summing to 3.1 min.", "r²SCAN relaxation (22 atoms, 80 k-points, 5 steps): 19 s on 16 vCPUs (AMD EPYC).", "r²SCAN single point with band energies (22 atoms, 96 k-points, bands at 126 k-points): 23 s on 16 vCPUs (AMD EPYC).", "Together these used 66 vCPU-minutes."]}}